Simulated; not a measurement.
{"material": "amorphous SiO₂/largely crystalline HfO₂ with an oxide layer of 75% Sm and 25% Zr", "family": "dipole layers between amorphous silica and largely crystalline hafnia", "design": {"dopant": "Zr", "codopant": "Sm", "share": 75}, "added_cations_1e14_per_cm2": {"Sm": 5.44, "Zr": 1.81}, "method": "Learned potentials made this structure. NEP89 quenched the two films, and PET-MAD relaxed them, and then, with every mass set to 25 u, melted the middle of the stack at 5000 K, held it at 3200 K for 4.5 ps, cooled it to 1400 K in 9 ps and then to 100 K, and relaxed it. r²SCAN in our DFT code at 500 eV (PAW, Γ point, dipole correction) then relaxed it for up to 12 steps, towards 0.12 eV/Å. Atoms tagged 0 stayed where the potentials put them, and those tagged 2 moved as one body. The undoped stacks' and crystalline oxides' values were calculated beforehand in our DFT code, with the same PAW files. A threshold shift is the vacuum step of a blank, which is the same stack with a layer of HfO₂, less this stack's. The learned potential is poor for open 4f shells, so it melted Y in place of Sm, and only the DFT relaxation tells the two apart. There Sm is trivalent, with its 4f electrons held in the core, so their levels are left out of the gap.", "check_against_measurements": "This method missed its check: for six elements, differences between mean shifts were 0.32 V off, where 0.25 was allowed and predicting no change gives 0.44. That supports a large change's direction, and not its size. The other quantities are unchecked. No measured shift was compared for Sm. No measured shift was compared for Zr.", "limits": "There is no silicon channel, gate metal or fixed charge, and the layer was put at the interface by hand. The potentials have no explicit long-range electrostatics. PET-MAD's energies favour large dipoles more than r²SCAN's do, so it probably exaggerates differences between layers. The slab's free faces can set its gap. The melt's height is fixed by an assumed volume for each oxide, which the added thickness mostly repeats.", "note": "This is one small glass. Its step scatters from glass to glass by 0.6 to 1.2 V, depending on the layer, so only the mean of many is a prediction. A state's shares are as our DFT code divides it among the atoms, and another division would give other shares.", "caution": "Some of these results are doubtful; see the notes after them.", "zero_of_the_shifts": "The blank only adds HfO₂ to HfO₂, which should shift nothing, yet its vacuum step lies 0.26 ± 0.05 V from that of the stack with no layer, for an unknown cause. So the zero of these shifts is unsure by about that much, and those from the blank were mostly more negative than the measured ones.", "threshold_shift_of_all_cells_V": {"mean": -0.406, "standard_error": 0.067, "cells": 128, "mean_from_the_stack_with_no_layer": -0.142}, "r2SCAN": {"vacuum_step_hafnia_less_silica_eV": -1.154, "slab_gap_eV": 4.469, "highest_filled_state_shares": {"Si": 0.0, "O": 0.95, "Hf": 0.05, "Sm": 0.0, "Zr": 0.0}, "lowest_empty_state_shares": {"Si": 0.0, "O": 0.39, "Hf": 0.61, "Sm": 0.0, "Zr": 0.0}, "threshold_shift_V": -0.462, "largest_force_left_eV_per_angstrom": 0.072, "dopants": {"Sm": {"effective_coordination_number": 5.42, "oxygen_bond_angstrom": 2.327, "share_of_its_oxygens_on_Si": 0.42, "share_of_its_oxygens_on_Hf": 0.54}, "Zr": {"effective_coordination_number": 5.17, "oxygen_bond_angstrom": 2.069, "share_of_its_oxygens_on_Si": 0.44, "share_of_its_oxygens_on_Hf": 0.33}}, "Si_O_Si_bridges": 42, "oxygens_on_one_Si": 12, "O_O_bonds": 0}, "structure_from_the_learned_potentials": {"cell_angstrom": [10.5, 10.5, 29.0], "elements": "Si O Si O O O O O O Si O O O O Si Si O Si O Si O O O O Si O Si Si O O Si O O Si Si Si O O O Si O Si O O O Si Si Si Si O O O O O O O O O O O Si Si O O Si O O Si O O O O Hf O O O O O O O O O O O Hf Hf Hf O Hf O O O O O Hf Hf O O Hf O Hf O O O Hf O O O O Hf Hf O O Hf O O O O Hf Hf O O Hf Hf O O Hf O O Hf O O O Hf Hf O O O Hf O Hf O Hf O O O Sm O Sm O Zr Sm O Zr Sm O O Sm O O O O Sm O O", "tags": "111010101100101011100001100001100000100110101101111001101110001000011100111121222112111212221112212122221211222122212111211211122111122112212222111111111111111111111", "positions_angstrom": [[5.046, 7.987, 11.572], [10.006, 1.298, 9.94], [6.885, 5.049, 14.447], [9.895, 1.526, 6.042], [4.48, 0.272, 14.588], [2.95, 8.216, 5.32], [1.813, 1.746, 14.336], [3.954, 6.67, 8.745], [5.697, 0.721, 10.862], [9.1, 2.471, 10.649], [7.539, 0.433, 5.274], [5.524, 9.154, 5.245], [5.343, 4.795, 14.986], [8.316, 4.594, 7.686], [7.2, 0.262, 11.219], [4.426, 3.384, 8.568], [4.787, 9.207, 12.673], [7.293, 4.463, 8.938], [1.85, 2.213, 10.395], [0.412, 2.685, 6.585], [1.203, 8.597, 7.231], [1.874, 0.763, 8.21], [1.94, 2.366, 6.169], [8.043, 3.272, 9.737], [10.227, 7.25, 12.905], [10.326, 4.081, 6.02], [7.068, 9.426, 5.715], [8.041, 10.284, 8.315], [0.317, 2.795, 8.214], [6.597, 7.582, 11.835], [3.671, 10.317, 13.217], [9.375, 7.399, 7.266], [2.1, 6.208, 6.814], [9.219, 7.242, 5.648], [4.06, 9.236, 5.975], [2.875, 1.327, 7.02], [9.959, 3.252, 11.78], [3.12, 4.274, 8.24], [8.546, 5.795, 5.323], [7.486, 6.232, 11.639], [5.05, 8.63, 10.078], [1.636, 7.568, 6.042], [10.009, 8.683, 13.561], [5.764, 4.244, 8.215], [7.272, 5.648, 10.107], [4.778, 1.938, 11.412], [8.265, 1.59, 6.151], [3.942, 8.262, 8.977], [1.312, 7.49, 10.208], [4.498, 2.92, 10.146], [7.74, 10.053, 9.872], [0.289, 7.352, 5.115], [3.415, 0.221, 5.976], [1.049, 7.237, 11.818], [2.51, 8.521, 9.777], [9.588, 9.929, 7.979], [9.018, 6.647, 12.012], [4.027, 6.821, 11.869], [8.019, 1.644, 11.542], [7.849, 1.303, 7.729], [10.303, 8.498, 8.029], [2.657, 5.803, 8.289], [1.564, 6.06, 9.471], [7.112, 9.356, 7.347], [8.732, 4.411, 6.142], [4.313, 8.902, 7.526], [8.168, 8.371, 5.114], [0.936, 1.688, 9.21], [3.482, 1.078, 12.135], [10.454, 8.104, 9.59], [4.19, 2.051, 7.665], [7.878, 3.098, 5.649], [6.981, 7.449, 16.848], [10.06, 5.828, 17.862], [7.061, 1.004, 15.092], [8.015, 7.746, 18.525], [0.74, 4.234, 23.885], [4.247, 0.954, 20.101], [4.242, 4.234, 23.885], [0.741, 9.483, 23.886], [9.493, 1.825, 21.876], [5.933, 0.522, 17.714], [2.243, 0.976, 18.025], [7.742, 9.482, 23.885], [9.493, 1.323, 19.666], [1.961, 2.108, 16.228], [5.972, 5.35, 19.631], [4.243, 9.482, 23.885], [2.434, 7.197, 19.675], [5.992, 9.8, 22.066], [5.99, 1.827, 21.876], [9.493, 9.799, 22.065], [5.738, 5.998, 17.779], [6.974, 5.257, 12.822], [8.158, 0.547, 16.804], [2.491, 8.332, 23.456], [4.238, 7.042, 23.823], [9.707, 0.947, 15.524], [9.493, 3.083, 23.458], [2.253, 6.112, 17.974], [4.242, 5.668, 22.355], [7.744, 4.233, 23.886], [7.744, 7.041, 23.826], [4.243, 1.793, 23.832], [0.988, 4.464, 18.623], [2.492, 4.552, 22.067], [0.595, 8.211, 16.526], [3.795, 2.775, 16.241], [9.493, 4.547, 22.063], [5.992, 3.082, 23.459], [9.493, 8.332, 23.457], [5.798, 3.477, 19.247], [0.742, 7.041, 23.83], [4.243, 0.42, 22.36], [2.486, 7.078, 21.872], [4.146, 6.01, 20.198], [0.743, 1.792, 23.831], [2.798, 3.594, 18.886], [0.835, 6.333, 16.149], [9.442, 6.891, 19.532], [2.494, 1.83, 21.878], [7.702, 0.564, 20.305], [1.055, 9.602, 17.952], [2.492, 3.084, 23.46], [0.847, 0.463, 20.219], [0.568, 8.171, 19.4], [2.43, 1.861, 19.792], [5.993, 4.55, 22.068], [5.993, 7.076, 21.874], [6.135, 1.54, 19.447], [7.869, 5.644, 20.228], [0.816, 5.766, 20.224], [9.739, 10.485, 18.123], [7.743, 0.418, 22.358], [0.742, 5.669, 22.356], [0.333, 6.288, 14.103], [2.962, 8.801, 18.538], [7.742, 1.791, 23.828], [0.744, 0.42, 22.359], [7.575, 3.593, 14.679], [7.744, 5.667, 22.356], [9.495, 7.075, 21.874], [5.992, 8.333, 23.456], [2.493, 9.804, 22.068], [0.305, 2.853, 19.497], [2.687, 6.127, 15.404], [6.457, 9.473, 14.38], [8.108, 1.99, 18.28], [3.92, 4.977, 16.787], [5.335, 8.395, 16.179], [0.613, 10.207, 14.376], [4.117, 9.982, 16.982], [2.245, 4.033, 12.804], [1.371, 2.399, 12.333], [8.64, 1.867, 13.705], [2.298, 9.546, 13.409], [1.147, 3.962, 16.608], [5.429, 2.499, 14.755], [7.502, 6.324, 15.267], [5.439, 2.658, 12.665], [7.468, 10.088, 12.637], [7.854, 9.153, 16.127], [2.583, 6.008, 13.211], [1.886, 10.353, 16.079], [10.461, 0.917, 12.922]]}, "structure_after_r2SCAN": {"cell_angstrom": [10.5, 10.5, 29.0], "elements": "Si O Si O O O O O O Si O O O O Si Si O Si O Si O O O O Si O Si Si O O Si O O Si Si Si O O O Si O Si O O O Si Si Si Si O O O O O O O O O O O Si Si O O Si O O Si O O O O Hf O O O O O O O O O O O Hf Hf Hf O Hf O O O O O Hf Hf O O Hf O Hf O O O Hf O O O O Hf Hf O O Hf O O O O Hf Hf O O Hf Hf O O Hf O O Hf O O O Hf Hf O O O Hf O Hf O Hf O O O Sm O Sm O Zr Sm O Zr Sm O O Sm O O O O Sm O O", "tags": "111010101100101011100001100001100000100110101101111001101110001000011100111121222112111212221112212122221211222122212111211211122111122112212222111111111111111111111", "positions_angstrom": [[5.071, 7.881, 11.493], [10.005, 1.296, 9.915], [6.671, 4.966, 14.333], [9.895, 1.526, 6.042], [4.384, 0.047, 14.51], [2.95, 8.216, 5.32], [1.726, 1.531, 14.252], [3.954, 6.67, 8.745], [5.633, 0.658, 10.696], [9.096, 2.481, 10.602], [7.539, 0.433, 5.274], [5.524, 9.154, 5.245], [5.091, 4.722, 14.762], [8.316, 4.594, 7.686], [7.14, 0.27, 11.126], [4.426, 3.384, 8.568], [4.698, 9.086, 12.549], [7.278, 4.496, 8.919], [1.865, 2.193, 10.371], [0.412, 2.685, 6.585], [1.203, 8.597, 7.231], [1.874, 0.763, 8.21], [1.94, 2.366, 6.169], [8.091, 3.371, 9.736], [10.201, 7.087, 12.828], [10.326, 4.081, 6.02], [7.068, 9.426, 5.715], [8.041, 10.284, 8.315], [0.317, 2.795, 8.214], [6.619, 7.549, 11.921], [3.591, 10.175, 13.12], [9.375, 7.399, 7.266], [2.1, 6.208, 6.814], [9.219, 7.242, 5.648], [4.06, 9.236, 5.975], [2.875, 1.327, 7.02], [9.947, 3.191, 11.784], [3.12, 4.274, 8.24], [8.546, 5.795, 5.323], [7.448, 6.161, 11.606], [5.144, 8.546, 10.018], [1.636, 7.568, 6.042], [9.894, 8.505, 13.488], [5.764, 4.244, 8.215], [7.189, 5.704, 10.048], [4.742, 1.852, 11.342], [8.265, 1.59, 6.151], [3.966, 8.253, 8.97], [1.329, 7.484, 10.206], [4.477, 2.917, 10.141], [7.744, 9.994, 9.852], [0.289, 7.352, 5.115], [3.415, 0.221, 5.976], [1.048, 7.153, 11.793], [2.553, 8.509, 9.814], [9.588, 9.929, 7.979], [9.007, 6.48, 11.921], [4.11, 6.659, 11.72], [7.949, 1.655, 11.385], [7.849, 1.303, 7.729], [10.303, 8.498, 8.029], [2.657, 5.803, 8.289], [1.557, 6.059, 9.454], [7.112, 9.356, 7.347], [8.732, 4.411, 6.142], [4.313, 8.902, 7.526], [8.168, 8.371, 5.114], [0.937, 1.684, 9.195], [3.461, 0.983, 12.08], [10.484, 8.123, 9.589], [4.19, 2.051, 7.665], [7.878, 3.098, 5.649], [6.87, 7.29, 16.817], [9.844, 5.633, 17.761], [6.987, 0.82, 15.039], [7.829, 7.602, 18.542], [0.606, 3.976, 23.746], [4.112, 0.747, 19.892], [4.108, 3.976, 23.746], [0.607, 9.225, 23.746], [9.359, 1.566, 21.736], [5.91, 0.396, 17.602], [2.006, 0.777, 17.919], [7.607, 9.224, 23.745], [9.366, 1.109, 19.573], [1.705, 1.893, 16.142], [5.862, 5.16, 19.53], [4.109, 9.224, 23.746], [2.265, 6.976, 19.573], [5.858, 9.542, 21.926], [5.856, 1.568, 21.736], [9.359, 9.541, 21.925], [5.695, 5.78, 17.676], [6.893, 5.123, 12.707], [8.057, 0.386, 16.735], [2.357, 8.074, 23.317], [4.104, 6.784, 23.684], [9.662, 0.833, 15.467], [9.358, 2.825, 23.318], [2.023, 5.9, 17.895], [4.108, 5.409, 22.216], [7.61, 3.975, 23.746], [7.61, 6.783, 23.686], [4.109, 1.534, 23.693], [0.762, 4.253, 18.5], [2.357, 4.293, 21.928], [0.405, 7.99, 16.46], [3.566, 2.504, 16.213], [9.358, 4.289, 21.924], [5.858, 2.824, 23.319], [9.358, 8.073, 23.317], [5.629, 3.299, 19.092], [0.608, 6.783, 23.69], [4.109, 0.162, 22.22], [2.352, 6.82, 21.732], [4.002, 5.784, 20.037], [0.608, 1.534, 23.692], [2.603, 3.404, 18.733], [0.686, 6.128, 16.051], [9.283, 6.697, 19.44], [2.36, 1.572, 21.738], [7.563, 0.327, 20.172], [0.899, 9.371, 17.861], [2.358, 2.826, 23.321], [0.725, 0.238, 20.103], [0.41, 7.961, 19.329], [2.276, 1.67, 19.661], [5.859, 4.292, 21.928], [5.859, 6.817, 21.734], [6.024, 1.371, 19.343], [7.76, 5.383, 20.11], [0.657, 5.531, 20.11], [9.604, 10.28, 18.037], [7.609, 0.159, 22.219], [0.607, 5.411, 22.216], [0.262, 6.096, 14.007], [2.792, 8.583, 18.458], [7.608, 1.533, 23.688], [0.609, 0.162, 22.219], [7.379, 3.554, 14.717], [7.61, 5.408, 22.217], [9.361, 6.817, 21.734], [5.858, 8.074, 23.316], [2.359, 9.545, 21.929], [0.178, 2.64, 19.431], [2.559, 6.006, 15.415], [6.46, 9.164, 14.258], [8.034, 1.854, 18.216], [3.765, 4.744, 16.836], [5.251, 8.22, 16.192], [0.503, 10.049, 14.256], [3.987, 9.876, 16.922], [2.301, 3.799, 12.856], [1.317, 2.258, 12.293], [8.507, 1.814, 13.631], [2.195, 9.429, 13.258], [0.924, 3.778, 16.474], [5.273, 2.314, 14.725], [7.248, 6.311, 15.078], [5.501, 2.486, 12.584], [7.393, 10.172, 12.573], [7.805, 8.979, 16.116], [2.688, 5.835, 13.195], [1.736, 10.128, 15.968], [10.374, 0.774, 12.815]]}, "notes_on_the_results": {"known_limit": "Where our DFT code holds a lanthanide's 4f shell in the core, it uses pslibrary's PAW files with an added f projector. That projector was set by agreement with VASP, so a repeat in VASP isn't wholly independent. "}, "run_times": ["melt and quench of 2 cells with the learned potential PET-MAD, 64 runs (165 atoms): 2,221 to 6,675 s each on 4 vCPUs (AMD EPYC, Intel Xeon).", "r²SCAN relaxation in our DFT code, 128 runs (165 atoms): 161 to 1,222 s each on 16 vCPUs (AMD EPYC, Intel Xeon).", "HSE06 single point in our DFT code, 4 runs (165 atoms): 526 to 1,057 s each on 16 vCPUs (AMD EPYC, Intel Xeon)."]}